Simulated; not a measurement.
{"pair": "Rb–Lu", "atomic_numbers": [37, 71], "series": ["Short-range repulsion between Rb and another atom", "Short-range repulsion between Lu and another atom"], "about": "The energy of two neutral atoms as they're pushed together, over that of the separate atoms in the same method. It sets how an ion scatters and slows in plasma etching, sputtering and implantation. Each value is that of the lowest electronic state found with the nuclei at rest. A real collision can be too fast to stay in that state, and can eject electrons, and in a solid the neighbours change the last few eV.", "method": "All-electron calculations in PySCF, spin-unrestricted, with scalar relativity (spin-free X2C), Gaussian nuclei, density fitting and no spin–orbit coupling. The basis is Dyall's uncontracted all-electron triple-zeta one, to which we added even-tempered diffuse functions, and d and f functions in its gaps. It has no counterpoise correction. Of the functionals, r²SCAN is the main one, and only ωB97M-V has a term for dispersion.", "search": "At each distance r²SCAN searched the spins and the numbers of filled σ, π, δ and φ orbitals, in the like double-zeta basis, with real orbitals and the symmetry C2v. It moved one electron at a time, tried the neighbouring distances' configurations and orbitals, and tried opposite spins on the two atoms. The other methods ranked up to twelve of its configurations within 2 eV of its lowest, in that basis. Its own lowest few and each of theirs were then run in the triple-zeta basis, where each method gives its lowest. They all start from r²SCAN's orbitals, so they can miss a state that it puts higher or lacks, as where Hartree–Fock would part the two spins further, or slide into another of the same symmetry. No solution's stability was tested, so one may be a saddle point, and too high. For each free atom, up to eight within 2 eV were run in every method. A d-block atom was also run from every high-spin filling of its s and d orbitals, and of their hybrids. Under about 100 eV, Hartree–Fock then made a like search of its own for the pair, and gives the lower of its two results. MP2 and CCSD(T) weren't run on that search's states.", "correlated_methods": "CCSD(T) is unrestricted MP2 in the triple-zeta basis, plus the difference between CCSD(T) and MP2 in the double-zeta one, without its highest empty orbitals. For the pair it's the lowest over the configurations that are lowest in r²SCAN, ωB97M-V or MP2. A run with an amplitude over 0.6 has broken down, and isn't counted, for the pair or for an atom. CCSD(T) also needs the same Hartree–Fock determinant in both bases. So under 100 eV it isn't given where a jump in the difference between their MP2 correlation energies suggests otherwise, as at about 0.2% of points. MP2 and CCSD(T) correlate the outer 34 of the 108 electrons, and are given only at distances where a gap still lies between those and the rest. In MP2 tests of four heavy pairs that freeze shallow shells, that raised the repulsion by up to 4% at 20 to 110 eV, and by up to 16% at a few eV.", "formulas": "ZBL, Kr–C and Molière aren't calculations of this pair. They're the general screened Coulomb formulas that simulators of sputtering and implantation use, with the last two on Firsov's screening length, as in SDTrimSP's manual (Mutzke et al., report IPP 2019-02).", "numerical_checks": "A sample of 89 pairs was searched again, about twice as widely. Atoms with open d shells are the hardest to search, and there is one such atom in 39 of those pairs, and two in 14. Of the sample's 1845 distances, the second search was over 0.05 eV lower at 5 (at worst by 0.08 eV, for Mg–La at 2.2 Å, or 4% of its energy of 2.11 eV), and the first at 4 (at worst by 0.12 eV, for Br–Zr at 2 Å, or 7.1% of its energy of -1.67 eV). At 24 test geometries of 12 pairs, a much finer grid, exact integrals on the same density, and dropping fewer nearly dependent functions each moved r²SCAN's repulsion by at most 0.004 eV, and at most 0.7%.", "lab_check": "This sort of pair hasn't been checked against measurements, which we have only for pairs of noble gases. Pairs of noble gases missed our check against 26 curves of 14 pairs, which were fitted to the scattering of fast beams between 1954 and 1974, and mostly come from one review (Leonas, Sov. Phys. Usp. 15, 266 (1973)). At the middles of those curves, from 0.4 to 78 eV, r²SCAN's closest approach is off by a mean 5.4% (the mark was 5%, the signed mean is +3.7% and the worst 13%), CCSD(T)'s by 5.4% and the ZBL formula's by 9.7%. In its changes between pairs, of a mean 0.61 Å, r²SCAN is off by 21% (the mark was a third), with the right sign in 219 of the 222 over 0.1 Å.", "free_atoms_in_r²SCAN": {"Rb": {"spin": 1, "highest_filled_level_eV": -2.49}, "Lu": {"spin": 1, "highest_filled_level_eV": -2.62}}, "energies_eV": [{"distance_Å": 0.35, "r²SCAN": 8959.6, "LDA": 8941.6, "PBE0": 8954.1, "ωB97M-V": 8959.4, "Hartree–Fock": 8957.7, "ZBL": 9926.2, "Kr–C": 9028.8, "Molière": 10259.6}, {"distance_Å": 0.4, "r²SCAN": 6112.7, "LDA": 6098.2, "PBE0": 6109.1, "ωB97M-V": 6113.7, "Hartree–Fock": 6113.1, "ZBL": 6837.2, "Kr–C": 6167.1, "Molière": 7329.9}, {"distance_Å": 0.45, "r²SCAN": 4309.1, "LDA": 4297.4, "PBE0": 4306.9, "ωB97M-V": 4311.0, "Hartree–Fock": 4311.4, "MP2": 4315.0, "CCSD(T)": 4314.6, "ZBL": 4842.7, "Kr–C": 4326.2, "Molière": 5348.1}, {"distance_Å": 0.5, "r²SCAN": 3098.0, "LDA": 3087.9, "PBE0": 3096.7, "ωB97M-V": 3100.2, "Hartree–Fock": 3102.7, "MP2": 3103.7, "CCSD(T)": 3104.0, "ZBL": 3508.5, "Kr–C": 3102.5, "Molière": 3962.8}, {"distance_Å": 0.6, "r²SCAN": 1623.3, "LDA": 1616.2, "PBE0": 1622.5, "ωB97M-V": 1625.0, "Hartree–Fock": 1625.8, "MP2": 1623.8, "CCSD(T)": 1624.9, "ZBL": 1940.9, "Kr–C": 1681.7, "Molière": 2248.3}, {"distance_Å": 0.7, "r²SCAN": 909.2, "LDA": 903.8, "PBE0": 909.0, "ωB97M-V": 911.0, "Hartree–Fock": 912.0, "MP2": 908.3, "CCSD(T)": 909.8, "ZBL": 1131.9, "Kr–C": 961.3, "Molière": 1315.2}, {"distance_Å": 0.8, "r²SCAN": 545.0, "LDA": 540.4, "PBE0": 545.2, "ωB97M-V": 546.9, "Hartree–Fock": 549.5, "MP2": 544.2, "CCSD(T)": 546.0, "ZBL": 686.5, "Kr–C": 570.9, "Molière": 786.0}, {"distance_Å": 0.9, "r²SCAN": 340.2, "LDA": 336.1, "PBE0": 340.6, "ωB97M-V": 342.0, "Hartree–Fock": 346.1, "MP2": 339.3, "CCSD(T)": 341.6, "ZBL": 429.5, "Kr–C": 348.6, "Molière": 477.3}, {"distance_Å": 1.0, "r²SCAN": 218.0, "LDA": 214.3, "PBE0": 218.4, "ωB97M-V": 219.7, "Hartree–Fock": 224.5, "MP2": 216.6, "CCSD(T)": 219.3, "ZBL": 275.8, "Kr–C": 217.3, "Molière": 293.5}, {"distance_Å": 1.1, "r²SCAN": 143.2, "LDA": 140.4, "PBE0": 144.1, "ωB97M-V": 145.3, "Hartree–Fock": 150.0, "MP2": 142.3, "CCSD(T)": 145.1, "ZBL": 181.2, "Kr–C": 137.5, "Molière": 182.3}, {"distance_Å": 1.2, "r²SCAN": 95.32, "LDA": 92.87, "PBE0": 96.26, "ωB97M-V": 97.18, "Hartree–Fock": 102.3, "MP2": 94.42, "CCSD(T)": 97.16, "ZBL": 121.5, "Kr–C": 88.02, "Molière": 114.2}, {"distance_Å": 1.3, "r²SCAN": 64.55, "LDA": 62.47, "PBE0": 65.47, "ωB97M-V": 66.24, "Hartree–Fock": 71.01, "MP2": 63.91, "CCSD(T)": 66.33, "ZBL": 83.0, "Kr–C": 56.87, "Molière": 72.0}, {"distance_Å": 1.4, "r²SCAN": 44.53, "LDA": 42.75, "PBE0": 45.39, "ωB97M-V": 46.04, "Hartree–Fock": 50.41, "MP2": 44.14, "CCSD(T)": 46.2, "ZBL": 57.66, "Kr–C": 37.01, "Molière": 45.68}, {"distance_Å": 1.5, "r²SCAN": 31.21, "LDA": 29.66, "PBE0": 32.0, "ωB97M-V": 32.55, "Hartree–Fock": 36.27, "MP2": 31.03, "CCSD(T)": 32.72, "ZBL": 40.67, "Kr–C": 24.23, "Molière": 29.13}, {"distance_Å": 1.6, "r²SCAN": 22.13, "LDA": 20.72, "PBE0": 22.7, "ωB97M-V": 23.23, "Hartree–Fock": 26.48, "MP2": 22.25, "CCSD(T)": 23.42, "ZBL": 29.09, "Kr–C": 15.95, "Molière": 18.66}, {"distance_Å": 1.8, "r²SCAN": 11.38, "LDA": 10.22, "PBE0": 11.74, "ωB97M-V": 12.19, "Hartree–Fock": 14.59, "MP2": 11.46, "CCSD(T)": 12.34, "ZBL": 15.42, "Kr–C": 6.99, "Molière": 7.742}, {"distance_Å": 2.0, "r²SCAN": 5.995, "LDA": 5.104, "PBE0": 6.234, "ωB97M-V": 6.534, "Hartree–Fock": 8.326, "MP2": 6.347, "CCSD(T)": 6.671, "ZBL": 8.502, "Kr–C": 3.104, "Molière": 3.253}, {"distance_Å": 2.2, "r²SCAN": 3.164, "LDA": 2.562, "PBE0": 3.378, "ωB97M-V": 3.563, "Hartree–Fock": 4.867, "MP2": 3.871, "CCSD(T)": 3.705, "ZBL": 4.828, "Kr–C": 1.393, "Molière": 1.38}, {"distance_Å": 2.4, "r²SCAN": 1.641, "LDA": 1.249, "PBE0": 1.842, "ωB97M-V": 2.004, "Hartree–Fock": 2.834, "MP2": 2.416, "CCSD(T)": 2.107, "ZBL": 2.804, "Kr–C": 0.63, "Molière": 0.591}, {"distance_Å": 2.6, "r²SCAN": 0.79, "LDA": 0.538, "PBE0": 0.979, "ωB97M-V": 1.16, "Hartree–Fock": 1.651, "MP2": 1.583, "CCSD(T)": 1.208, "ZBL": 1.656, "Kr–C": 0.287, "Molière": 0.255}, {"distance_Å": 2.8, "r²SCAN": 0.302, "LDA": 0.144, "PBE0": 0.475, "ωB97M-V": 0.688, "Hartree–Fock": 0.922, "MP2": 1.089, "CCSD(T)": 0.677, "ZBL": 0.99, "Kr–C": 0.132, "Molière": 0.11}, {"distance_Å": 3.0, "r²SCAN": 0.031, "LDA": -0.059, "PBE0": 0.19, "ωB97M-V": 0.431, "Hartree–Fock": 0.464, "MP2": 0.784, "CCSD(T)": 0.37, "ZBL": 0.598, "Kr–C": 0.061, "Molière": 0.048}, {"distance_Å": 3.25, "r²SCAN": -0.109, "LDA": -0.213, "PBE0": 0.038, "ωB97M-V": 0.18, "Hartree–Fock": 0.142, "MP2": 0.397, "CCSD(T)": 0.114, "ZBL": 0.321, "Kr–C": 0.023, "Molière": 0.017}], "closest_approach": {"about": "The turning point of a head-on collision with that energy in the centre-of-mass frame, by interpolating each method's energies.", "values": [{"energy_eV": 1, "distance_Å": {"r²SCAN": 2.539, "LDA": 2.457, "PBE0": 2.594, "ωB97M-V": 2.656, "Hartree–Fock": 2.774, "MP2": 2.853, "CCSD(T)": 2.666, "ZBL": 2.796, "Kr–C": 2.283, "Molière": 2.276}, "formulas'_errors_in_%_of_r²SCAN's_distance": {"ZBL": 10.1, "Kr–C": -10.1, "Molière": -10.4}, "of_the_methods_but_Hartree–Fock": {"spread_in_%_of_r²SCAN's_distance": 15.6, "against_ZBL": "they disagree on the sign"}}, {"energy_eV": 3, "distance_Å": {"r²SCAN": 2.217, "LDA": 2.154, "PBE0": 2.239, "ωB97M-V": 2.259, "Hartree–Fock": 2.379, "MP2": 2.306, "CCSD(T)": 2.274, "ZBL": 2.375, "Kr–C": 2.008, "Molière": 2.019}, "formulas'_errors_in_%_of_r²SCAN's_distance": {"ZBL": 7.1, "Kr–C": -9.4, "Molière": -8.9}, "of_the_methods_but_Hartree–Fock": {"spread_in_%_of_r²SCAN's_distance": 6.8, "against_ZBL": "all stop the atoms closer together"}}, {"energy_eV": 10, "distance_Å": {"r²SCAN": 1.84, "LDA": 1.806, "PBE0": 1.85, "ωB97M-V": 1.863, "Hartree–Fock": 1.934, "MP2": 1.844, "CCSD(T)": 1.867, "ZBL": 1.944, "Kr–C": 1.713, "Molière": 1.741}, "formulas'_errors_in_%_of_r²SCAN's_distance": {"ZBL": 5.7, "Kr–C": -6.9, "Molière": -5.3}, "of_the_methods_but_Hartree–Fock": {"spread_in_%_of_r²SCAN's_distance": 3.3, "against_ZBL": "all stop the atoms closer together"}}, {"energy_eV": 30, "distance_Å": {"r²SCAN": 1.511, "LDA": 1.497, "PBE0": 1.519, "ωB97M-V": 1.524, "Hartree–Fock": 1.56, "MP2": 1.51, "CCSD(T)": 1.526, "ZBL": 1.591, "Kr–C": 1.449, "Molière": 1.493}, "formulas'_errors_in_%_of_r²SCAN's_distance": {"ZBL": 5.2, "Kr–C": -4.1, "Molière": -1.2}, "of_the_methods_but_Hartree–Fock": {"spread_in_%_of_r²SCAN's_distance": 1.9, "against_ZBL": "all stop the atoms closer together"}}, {"energy_eV": 100, "distance_Å": {"r²SCAN": 1.188, "LDA": 1.182, "PBE0": 1.19, "ωB97M-V": 1.193, "Hartree–Fock": 1.206, "MP2": 1.186, "CCSD(T)": 1.193, "ZBL": 1.251, "Kr–C": 1.171, "Molière": 1.229}, "formulas'_errors_in_%_of_r²SCAN's_distance": {"ZBL": 5.3, "Kr–C": -1.4, "Molière": 3.4}, "of_the_methods_but_Hartree–Fock": {"spread_in_%_of_r²SCAN's_distance": 0.9, "against_ZBL": "all stop the atoms closer together"}}, {"energy_eV": 300, "distance_Å": {"r²SCAN": 0.928, "LDA": 0.925, "PBE0": 0.928, "ωB97M-V": 0.929, "Hartree–Fock": 0.932, "MP2": 0.927, "CCSD(T)": 0.929, "ZBL": 0.981, "Kr–C": 0.931, "Molière": 0.995}, "formulas'_errors_in_%_of_r²SCAN's_distance": {"ZBL": 5.7, "Kr–C": 0.4, "Molière": 7.3}, "of_the_methods_but_Hartree–Fock": {"spread_in_%_of_r²SCAN's_distance": 0.5, "against_ZBL": "all stop the atoms closer together"}}, {"energy_eV": 1000, "distance_Å": {"r²SCAN": 0.683, "LDA": 0.682, "PBE0": 0.683, "ωB97M-V": 0.683, "Hartree–Fock": 0.683, "MP2": 0.683, "CCSD(T)": 0.683, "ZBL": 0.724, "Kr–C": 0.693, "Molière": 0.753}, "formulas'_errors_in_%_of_r²SCAN's_distance": {"ZBL": 6.1, "Kr–C": 1.5, "Molière": 10.3}, "of_the_methods_but_Hartree–Fock": {"spread_in_%_of_r²SCAN's_distance": 0.2, "against_ZBL": "all stop the atoms closer together"}}, {"energy_eV": 3000, "distance_Å": {"r²SCAN": 0.505, "LDA": 0.504, "PBE0": 0.505, "ωB97M-V": 0.505, "Hartree–Fock": 0.505, "MP2": 0.505, "CCSD(T)": 0.505, "ZBL": 0.525, "Kr–C": 0.505, "Molière": 0.548}, "formulas'_errors_in_%_of_r²SCAN's_distance": {"ZBL": 4.1, "Kr–C": 0.1, "Molière": 8.6}, "of_the_methods_but_Hartree–Fock": {"spread_in_%_of_r²SCAN's_distance": 0.2, "against_ZBL": "all stop the atoms closer together"}}]}, "momentum_transfer_cross_section": {"about": "The classical scattering integral of 1 − cos θ over the impact area, at that energy in the centre-of-mass frame, by our own quadrature. A calculated curve counts only where it's positive, so the pair's attraction is left out. The nuclear stopping is the energy that the moving atom loses to one at rest, integrated over the impact area, and so is that area times half its loss in a head-on collision. It's for the elements' mean masses, and leaves out electronic stopping.", "values": [{"energy_eV": 100, "area_Å²": {"r²SCAN": 5.12, "LDA": 5.06, "PBE0": 5.15, "ωB97M-V": 5.17, "Hartree–Fock": 5.34, "MP2": 5.09, "CCSD(T)": 5.18, "ZBL": 5.66, "Kr–C": 4.9, "Molière": 5.32}, "formulas'_errors_in_%_of_r²SCAN's_area": {"ZBL": 10.5, "Kr–C": -4.4, "Molière": 3.9}, "nuclear_stopping": {"Rb on Lu": {"energy_in_the_laboratory_eV": 149, "eV_Å²": {"r²SCAN": 336.0, "ZBL": 372.0}}, "Lu on Rb": {"energy_in_the_laboratory_eV": 305, "eV_Å²": {"r²SCAN": 688.0, "ZBL": 761.0}}}}, {"energy_eV": 300, "area_Å²": {"r²SCAN": 3.19, "LDA": 3.17, "PBE0": 3.2, "ωB97M-V": 3.21, "Hartree–Fock": 3.24, "MP2": 3.18, "CCSD(T)": 3.2, "ZBL": 3.55, "Kr–C": 3.18, "Molière": 3.58}, "formulas'_errors_in_%_of_r²SCAN's_area": {"ZBL": 11.1, "Kr–C": -0.4, "Molière": 12.2}, "nuclear_stopping": {"Rb on Lu": {"energy_in_the_laboratory_eV": 447, "eV_Å²": {"r²SCAN": 629.0, "ZBL": 699.0}}, "Lu on Rb": {"energy_in_the_laboratory_eV": 914, "eV_Å²": {"r²SCAN": 1290.0, "ZBL": 1430.0}}}}, {"energy_eV": 1000, "area_Å²": {"r²SCAN": 1.78, "LDA": 1.77, "PBE0": 1.78, "ωB97M-V": 1.78, "Hartree–Fock": 1.78, "MP2": 1.77, "CCSD(T)": 1.78, "ZBL": 2.0, "Kr–C": 1.82, "Molière": 2.13}, "formulas'_errors_in_%_of_r²SCAN's_area": {"ZBL": 12.5, "Kr–C": 2.7, "Molière": 20.1}, "nuclear_stopping": {"Rb on Lu": {"energy_in_the_laboratory_eV": 1488, "eV_Å²": {"r²SCAN": 1170.0, "ZBL": 1310.0}}, "Lu on Rb": {"energy_in_the_laboratory_eV": 3047, "eV_Å²": {"r²SCAN": 2390.0, "ZBL": 2680.0}}}}, {"energy_eV": 3000, "area_Å²": {"r²SCAN": 0.989, "LDA": 0.987, "PBE0": 0.988, "ωB97M-V": 0.989, "Hartree–Fock": 0.989, "MP2": 0.989, "CCSD(T)": 0.989, "ZBL": 1.09, "Kr–C": 1.01, "Molière": 1.19}, "formulas'_errors_in_%_of_r²SCAN's_area": {"ZBL": 10.5, "Kr–C": 1.9, "Molière": 20.9}, "nuclear_stopping": {"Rb on Lu": {"energy_in_the_laboratory_eV": 4465, "eV_Å²": {"r²SCAN": 1950.0, "ZBL": 2150.0}}, "Lu on Rb": {"energy_in_the_laboratory_eV": 9141, "eV_Å²": {"r²SCAN": 3990.0, "ZBL": 4400.0}}}}]}, "electronic_states": {"about": "In r²SCAN. The screening is the energy as a share of the bare nuclei's repulsion. The spin is the excess of electrons with one spin over those with the other, or 2S. Where S² is well over S(S + 1), the determinant mixes several spin states, and its spin needn't be the true ground state's. Other methods' spins are given where their lowest configuration's differs. A dipole is positive if the second atom's end is. The next configuration's energy is over the lowest's, and is given only where one that was run lies within 1 eV. It has to differ in its numbers of σ, π, δ or φ electrons, or of doubly filled orbitals.", "values": [{"distance_Å": 0.35, "screening": 0.0829, "electrons": "40 σ, 44 π, 20 δ, 4 φ", "spin": 0, "S²": 0.0, "highest_filled_level_eV": -2.97, "dipole_D": -1.47, "starts_tried": 12}, {"distance_Å": 0.4, "screening": 0.0646, "electrons": "40 σ, 44 π, 20 δ, 4 φ", "spin": 0, "S²": 0.0, "highest_filled_level_eV": -2.89, "dipole_D": 1.04, "spin_in_other_methods": {"Hartree–Fock": 2}, "next_configuration_eV": 0.32, "starts_tried": 13}, {"distance_Å": 0.45, "screening": 0.0513, "electrons": "39 σ, 45 π, 20 δ, 4 φ", "spin": 2, "S²": 2.01, "highest_filled_level_eV": -3.05, "dipole_D": 1.67, "next_configuration_eV": 0.47, "starts_tried": 14}, {"distance_Å": 0.5, "screening": 0.0409, "electrons": "39 σ, 45 π, 20 δ, 4 φ", "spin": 2, "S²": 2.0, "highest_filled_level_eV": -3.0, "dipole_D": 0.2, "spin_in_other_methods": {"LDA": 0, "PBE0": 0, "ωB97M-V": 0, "CCSD(T)": 0}, "next_configuration_eV": 0.08, "starts_tried": 12}, {"distance_Å": 0.6, "screening": 0.0257, "electrons": "40 σ, 44 π, 20 δ, 4 φ", "spin": 0, "S²": 0.0, "highest_filled_level_eV": -3.65, "dipole_D": -3.69, "spin_in_other_methods": {"Hartree–Fock": 2}, "next_configuration_eV": 0.58, "starts_tried": 9}, {"distance_Å": 0.7, "screening": 0.0168, "electrons": "40 σ, 44 π, 20 δ, 4 φ", "spin": 0, "S²": 0.0, "highest_filled_level_eV": -3.68, "dipole_D": -3.96, "spin_in_other_methods": {"Hartree–Fock": 2}, "next_configuration_eV": 0.5, "starts_tried": 8}, {"distance_Å": 0.8, "screening": 0.0115, "electrons": "40 σ, 44 π, 20 δ, 4 φ", "spin": 0, "S²": 0.0, "highest_filled_level_eV": -3.86, "dipole_D": -3.33, "spin_in_other_methods": {"Hartree–Fock": 2}, "next_configuration_eV": 0.85, "starts_tried": 8}, {"distance_Å": 0.9, "screening": 0.0081, "electrons": "40 σ, 44 π, 20 δ, 4 φ", "spin": 0, "S²": 0.0, "highest_filled_level_eV": -4.09, "dipole_D": -2.32, "starts_tried": 15}, {"distance_Å": 1.0, "screening": 0.00576, "electrons": "40 σ, 44 π, 20 δ, 4 φ", "spin": 0, "S²": 0.0, "highest_filled_level_eV": -3.94, "dipole_D": -1.56, "starts_tried": 18}, {"distance_Å": 1.1, "screening": 0.00417, "electrons": "41 σ, 44 π, 19 δ, 4 φ", "spin": 2, "S²": 2.01, "highest_filled_level_eV": -3.69, "dipole_D": -1.21, "spin_in_other_methods": {"Hartree–Fock": 6}, "next_configuration_eV": 0.61, "starts_tried": 21}, {"distance_Å": 1.2, "screening": 0.00302, "electrons": "42 σ, 44 π, 18 δ, 4 φ", "spin": 0, "S²": 1.01, "highest_filled_level_eV": -3.96, "dipole_D": -0.27, "spin_in_other_methods": {"LDA": 2, "PBE0": 2, "ωB97M-V": 2, "Hartree–Fock": 2, "MP2": 2, "CCSD(T)": 2}, "next_configuration_eV": 0.63, "starts_tried": 20}, {"distance_Å": 1.3, "screening": 0.00222, "electrons": "42 σ, 44 π, 18 δ, 4 φ", "spin": 0, "S²": 1.01, "highest_filled_level_eV": -3.19, "dipole_D": -0.25, "spin_in_other_methods": {"LDA": 2, "PBE0": 2, "ωB97M-V": 2, "Hartree–Fock": 2, "MP2": 2, "CCSD(T)": 2}, "next_configuration_eV": 0.59, "starts_tried": 19}, {"distance_Å": 1.4, "screening": 0.00165, "electrons": "42 σ, 44 π, 18 δ, 4 φ", "spin": 0, "S²": 1.01, "highest_filled_level_eV": -2.75, "dipole_D": -0.41, "spin_in_other_methods": {"LDA": 2, "PBE0": 2, "ωB97M-V": 2, "Hartree–Fock": 2, "MP2": 2, "CCSD(T)": 2}, "next_configuration_eV": 0.44, "starts_tried": 17}, {"distance_Å": 1.5, "screening": 0.00124, "electrons": "42 σ, 44 π, 18 δ, 4 φ", "spin": 0, "S²": 1.01, "highest_filled_level_eV": -2.48, "dipole_D": -0.71, "spin_in_other_methods": {"LDA": 2, "PBE0": 2, "ωB97M-V": 2, "Hartree–Fock": 2, "MP2": 2, "CCSD(T)": 2}, "next_configuration_eV": 0.16, "starts_tried": 19}, {"distance_Å": 1.6, "screening": 0.000936, "electrons": "42 σ, 45 π, 17 δ, 4 φ", "spin": 2, "S²": 2.01, "highest_filled_level_eV": -2.57, "dipole_D": -1.62, "next_configuration_eV": 0.06, "starts_tried": 20}, {"distance_Å": 1.8, "screening": 0.000541, "electrons": "42 σ, 45 π, 17 δ, 4 φ", "spin": 2, "S²": 2.01, "highest_filled_level_eV": -2.42, "dipole_D": -2.82, "next_configuration_eV": 0.06, "starts_tried": 19}, {"distance_Å": 2.0, "screening": 0.000317, "electrons": "42 σ, 46 π, 16 δ, 4 φ", "spin": 2, "S²": 2.03, "highest_filled_level_eV": -2.2, "dipole_D": -3.41, "next_configuration_eV": 0.16, "starts_tried": 18}, {"distance_Å": 2.2, "screening": 0.000184, "electrons": "42 σ, 46 π, 16 δ, 4 φ", "spin": 2, "S²": 2.03, "highest_filled_level_eV": -2.26, "dipole_D": -4.09, "next_configuration_eV": 0.37, "starts_tried": 16}, {"distance_Å": 2.4, "screening": 0.000104, "electrons": "42 σ, 46 π, 16 δ, 4 φ", "spin": 2, "S²": 2.07, "highest_filled_level_eV": -2.37, "dipole_D": -4.75, "next_configuration_eV": 0.49, "starts_tried": 16}, {"distance_Å": 2.6, "screening": 5.43e-05, "electrons": "42 σ, 46 π, 16 δ, 4 φ", "spin": 2, "S²": 2.09, "highest_filled_level_eV": -2.35, "dipole_D": -5.12, "next_configuration_eV": 0.51, "starts_tried": 16}, {"distance_Å": 2.8, "screening": 2.24e-05, "electrons": "42 σ, 46 π, 16 δ, 4 φ", "spin": 2, "S²": 2.11, "highest_filled_level_eV": -2.28, "dipole_D": -5.32, "next_configuration_eV": 0.47, "starts_tried": 16}, {"distance_Å": 3.0, "screening": 2.48e-06, "electrons": "42 σ, 46 π, 16 δ, 4 φ", "spin": 2, "S²": 2.13, "highest_filled_level_eV": -2.19, "dipole_D": -5.5, "next_configuration_eV": 0.38, "starts_tried": 16}, {"distance_Å": 3.25, "screening": -9.37e-06, "electrons": "42 σ, 46 π, 16 δ, 4 φ", "spin": 2, "S²": 2.14, "highest_filled_level_eV": -2.07, "dipole_D": -5.82, "next_configuration_eV": 0.18, "starts_tried": 17}]}, "convergence_with_the_basis": [{"distance_Å": 0.5, "r²SCAN_eV": {"double_zeta": 3127.6, "triple_zeta": 3098.0, "quadruple_zeta": 3094.4}, "triple_over_quadruple_in_%": 0.1}, {"distance_Å": 0.9, "r²SCAN_eV": {"double_zeta": 343.8, "triple_zeta": 340.2, "quadruple_zeta": 338.5}, "triple_over_quadruple_in_%": 0.5}, {"distance_Å": 1.5, "r²SCAN_eV": {"double_zeta": 31.41, "triple_zeta": 31.21, "quadruple_zeta": 31.03}, "triple_over_quadruple_in_%": 0.6}, {"distance_Å": 2.2, "r²SCAN_eV": {"double_zeta": 3.163, "triple_zeta": 3.164, "quadruple_zeta": 3.15}, "triple_over_quadruple_in_%": 0.5}], "against_VASP": {"about": "How close VASP's PAW files can come. These are other runs than those above: r²SCAN without spin and with Fermi smearing of 0.3 eV, for the pair and its atoms, so that both codes treat spin and occupations alike. The values are free energies. VASP had its PBE-made files, a cubic box of 11 Å and the stated cutoff. Its error is against PySCF with all electrons, and includes those of its frozen cores, its overlapping spheres, its cutoff and its box, and that of PySCF's basis. The box's reached 3.5% in tests with Cs, at 3 eV. VASP's error is given as a percentage only where the all-electron repulsion is over 3 eV. A null is a run that didn't converge or finish, as VASP's may not where its spheres overlap far.", "values": [{"distance_Å": 1.1, "all_electrons_eV": 143.6, "VASP_eV": {"Rb_pv and Lu_3 at 400 eV": 130.6, "Rb_sv and Lu at 400 eV": 164.3, "Rb_sv_GW and Lu at 900 eV": 137.7}, "error_in_%": {"Rb_pv and Lu_3 at 400 eV": -9.1, "Rb_sv and Lu at 400 eV": 14.4, "Rb_sv_GW and Lu at 900 eV": -4.1}}, {"distance_Å": 1.2, "all_electrons_eV": 95.8, "VASP_eV": {"Rb_pv and Lu_3 at 400 eV": 95.62, "Rb_sv and Lu at 400 eV": 118.3, "Rb_sv_GW and Lu at 900 eV": 99.92}, "error_in_%": {"Rb_pv and Lu_3 at 400 eV": -0.2, "Rb_sv and Lu at 400 eV": 23.5, "Rb_sv_GW and Lu at 900 eV": 4.3}}, {"distance_Å": 1.3, "all_electrons_eV": 64.98, "VASP_eV": {"Rb_pv and Lu_3 at 400 eV": 70.1, "Rb_sv and Lu at 400 eV": 87.65, "Rb_sv_GW and Lu at 900 eV": 70.22}, "error_in_%": {"Rb_pv and Lu_3 at 400 eV": 7.9, "Rb_sv and Lu at 400 eV": 34.9, "Rb_sv_GW and Lu at 900 eV": 8.1}}, {"distance_Å": 1.4, "all_electrons_eV": 44.84, "VASP_eV": {"Rb_pv and Lu_3 at 400 eV": 51.25, "Rb_sv and Lu at 400 eV": 60.9, "Rb_sv_GW and Lu at 900 eV": 48.54}, "error_in_%": {"Rb_pv and Lu_3 at 400 eV": 14.3, "Rb_sv and Lu at 400 eV": 35.8, "Rb_sv_GW and Lu at 900 eV": 8.2}}, {"distance_Å": 1.5, "all_electrons_eV": 31.36, "VASP_eV": {"Rb_pv and Lu_3 at 400 eV": 37.26, "Rb_sv and Lu at 400 eV": 40.97, "Rb_sv_GW and Lu at 900 eV": 33.46}, "error_in_%": {"Rb_pv and Lu_3 at 400 eV": 18.8, "Rb_sv and Lu at 400 eV": 30.6, "Rb_sv_GW and Lu at 900 eV": 6.7}}, {"distance_Å": 1.6, "all_electrons_eV": 22.18, "VASP_eV": {"Rb_pv and Lu_3 at 400 eV": 26.93, "Rb_sv and Lu at 400 eV": 27.42, "Rb_sv_GW and Lu at 900 eV": 23.28}, "error_in_%": {"Rb_pv and Lu_3 at 400 eV": 21.4, "Rb_sv and Lu at 400 eV": 23.6, "Rb_sv_GW and Lu at 900 eV": 5.0}}, {"distance_Å": 1.8, "all_electrons_eV": 11.45, "VASP_eV": {"Rb_pv and Lu_3 at 400 eV": 13.93, "Rb_sv and Lu at 400 eV": 12.82, "Rb_sv_GW and Lu at 900 eV": 11.82}, "error_in_%": {"Rb_pv and Lu_3 at 400 eV": 21.7, "Rb_sv and Lu at 400 eV": 12.0, "Rb_sv_GW and Lu at 900 eV": 3.3}}, {"distance_Å": 2.0, "all_electrons_eV": 6.171, "VASP_eV": {"Rb_pv and Lu_3 at 400 eV": 7.253, "Rb_sv and Lu at 400 eV": 6.612, "Rb_sv_GW and Lu at 900 eV": 6.375}, "error_in_%": {"Rb_pv and Lu_3 at 400 eV": 17.5, "Rb_sv and Lu at 400 eV": 7.2, "Rb_sv_GW and Lu at 900 eV": 3.3}}, {"distance_Å": 2.2, "all_electrons_eV": 3.472, "VASP_eV": {"Rb_pv and Lu_3 at 400 eV": 3.93, "Rb_sv and Lu at 400 eV": 3.676, "Rb_sv_GW and Lu at 900 eV": 3.606}, "error_in_%": {"Rb_pv and Lu_3 at 400 eV": 13.2, "Rb_sv and Lu at 400 eV": 5.9, "Rb_sv_GW and Lu at 900 eV": 3.9}}, {"distance_Å": 2.4, "all_electrons_eV": 2.017, "VASP_eV": {"Rb_pv and Lu_3 at 400 eV": 2.245, "Rb_sv and Lu at 400 eV": 2.141, "Rb_sv_GW and Lu at 900 eV": 2.115}}]}, "run_times": ["a free atom's levels in PySCF, in r²SCAN and then Hartree–Fock, to choose its frozen core, 2 runs (1 atoms): 5 to 18 s each on 16 vCPUs (AMD EPYC).", "all-electron runs of a free atom in PySCF: a search of its configurations in r²SCAN, and then LDA, PBE0, ωB97M-V, Hartree–Fock, MP2 and CCSD(T), 2 runs (1 atoms): 30 to 193 s each on 16 vCPUs (AMD EPYC).", "all-electron runs of the pair at each distance in PySCF: a search of its configurations in r²SCAN, and then LDA, PBE0, ωB97M-V, Hartree–Fock, MP2 and CCSD(T) (2 atoms): 21,408 s on 32 vCPUs (Intel Xeon).", "a search of the pair's configurations, in all-electron Hartree–Fock in PySCF (2 atoms): 9,368 s on 32 vCPUs (Intel Xeon).", "all-electron runs of a free atom in PySCF, from each high-spin filling of its s and d orbitals: r²SCAN, LDA, PBE0, ωB97M-V, Hartree–Fock, MP2 and CCSD(T) (1 atoms): 280 s on 16 vCPUs (AMD EPYC).", "all-electron r²SCAN single points without spin in PySCF, of the pair and its atoms (2 atoms): 460 s on 16 vCPUs (AMD EPYC)."]}